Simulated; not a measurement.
{"material": "amorphous Hf₆₇Al₂₂Ti₁₁ oxide", "family": "amorphous high-κ oxides", "design": {"base": "Hf", "second": "Al", "second_percent": 22, "third": "Ti", "third_percent": 11, "fourth": null, "fourth_percent": 0, "nitrogen": 0}, "nominal_atomic_percent": {"Al": 7.61, "Hf": 23.18, "O": 65.4, "Ti": 3.81}, "method": "One cell of this glass, which learned potentials quenched from the melt and DFT then relaxed. One cell's values scatter about the glass's. Springs kept the hot anions from pairing. So fast a quench leaves more disorder than a real glass has, and the composition may really crystallise or unmix. VASP then calculated the cells in r²SCAN+rVV10 at one k-point, without spin. A learned potential proposes how the ions follow a strain or a field, and directions in which it slides are pinned. That can leave one cell's modulus a fifth too high. The moduli are Voigt's averages, an upper bound. Neighbours are counted within 1.32 times the cation's usual distance to its three nearest anions, and their means are over the cations. The mean bond length averages each kind of bond's median. The formation energy is from the elements' crystals and molecules, with no correction. The electrons' responses are plain r²SCAN's. The spectrum is of independent electrons on a finer mesh, with the empty bands raised by HSE06's shift. Tauc's line is fitted where α is 30,000 to 200,000 per cm, and no gap is given where it ends well below the cells' lowest transitions. The index is at 633 nm, from ε∞ in a finite field, with that spectrum's dispersion.", "check_against_measurements": {"summary": "Against measurements on dense films and bulk glasses of oxides and oxynitrides, this method's mean error, and its root-mean-square error in a change, were: density 1% low and 5% (45 cases); Young's modulus 18% low and 21% (29 cases); index 1% high and 3% (34 cases); dielectric constant κ 3% low and 37% (76 cases); Tauc gap 13% low and 23% (31 cases, and 1 with no value). Over amorphous materials of all sorts, they were 1% high and 2% for 50 bond lengths, and 1% high and 13% for 53 coordination numbers. No formation energy or thermal conductivity was compared.", "properties": {"density": {"bar": "met", "least_change_taken_as_resolved": "12%"}, "Young's modulus": {"bar": "missed, with an error in a change of 21% (23% among films), against a bar of 11% and 64% for predicting no change", "least_change_taken_as_resolved": "26%"}, "refractive index": {"bar": "missed, with an error in a change of 4.1% among films, against a bar of 3.5% and 19% for predicting no change", "least_change_taken_as_resolved": "7%"}, "dielectric constant κ": {"bar": "missed, with an error in a change of 37% (45% among films), against a bar of 15% and 90% for predicting no change", "least_change_taken_as_resolved": "57%"}, "Tauc gap": {"bar": "missed, with an error in a change of 23%, against a bar of 9% and 39% for predicting no change", "least_change_taken_as_resolved": "26%"}, "mean bond length": {"bar": "missed, with an error in a change of 2.7% among films, against a bar of 2% and 22% for predicting no change", "least_change_taken_as_resolved": "4%"}, "mean coordination number": {"bar": "missed, with an error in a change of 13% (15% among films), against a bar of 10% and 69% for predicting no change", "least_change_taken_as_resolved": "17%"}}}, "atoms_in_the_cell": {"Al": 8, "Hf": 24, "O": 66, "Ti": 3}, "density_g_per_cm3": 8.063, "youngs_modulus_gpa": 172.685, "mean_coordination": 6.0, "mean_bond_length_angstrom": 2.046, "formation_energy_ev_per_atom": -3.605, "static_dielectric_constant": 17.315, "refractive_index": 2.059, "tauc_gap_ev": 4.749, "bulk_modulus_gpa": 128.572, "shear_modulus_gpa": 67.659, "electronic_dielectric_constant": 4.119, "hse06_gap_between_levels_at_gamma_ev": 4.49, "failures": [], "structure_from_the_learned_potential": {"cubic_cell_side_angstrom": 10.574, "positions_angstrom": {"Al": [[3.84, 3.271, 3.567], [5.495, 1.547, 1.122], [0.243, 6.89, 6.025], [6.327, 4.49, 1.237], [0.119, 3.864, 6.115], [0.794, 10.136, 2.946], [5.323, 0.809, 5.198], [4.496, 9.948, 2.442]], "Hf": [[7.15, 3.119, 3.745], [6.984, 5.794, 6.382], [1.623, 4.834, 1.2], [6.535, 7.959, 1.132], [9.944, 0.536, 5.966], [0.487, 2.657, 3.38], [2.601, 1.958, 6.515], [8.805, 2.84, 0.933], [3.064, 7.917, 0.7], [5.63, 8.078, 8.362], [9.259, 5.898, 3.283], [1.153, 6.384, 8.795], [0.898, 9.773, 8.579], [5.328, 1.26, 8.295], [9.952, 8.207, 0.957], [7.939, 0.063, 2.684], [8.375, 10.525, 9.577], [4.699, 6.239, 3.311], [2.687, 1.286, 0.642], [7.641, 2.856, 7.39], [3.326, 9.377, 5.553], [7.236, 8.543, 5.104], [4.296, 4.41, 8.886], [3.649, 6.232, 6.13]], "O": [[8.872, 2.052, 3.034], [2.301, 3.218, 10.568], [0.975, 2.962, 7.55], [5.633, 6.663, 5.096], [8.121, 6.559, 4.878], [0.37, 6.269, 2.131], [6.462, 1.455, 6.509], [7.003, 6.93, 9.677], [4.647, 1.357, 10.19], [3.789, 4.887, 4.648], [7.129, 3.92, 5.574], [4.088, 2.257, 5.03], [1.688, 0.917, 9.43], [10.521, 3.633, 1.626], [7.38, 1.62, 8.962], [1.45, 0.15, 6.645], [9.571, 10.381, 7.83], [8.102, 4.896, 7.902], [1.232, 1.062, 2.009], [3.518, 7.639, 4.464], [7.102, 8.772, 3.101], [1.432, 2.978, 5.2], [4.678, 8.186, 2.236], [5.25, 5.88, 7.63], [8.017, 9.028, 0.308], [4.842, 8.003, 10.244], [5.856, 3.369, 8.191], [7.24, 7.722, 7.072], [1.322, 8.575, 1.876], [2.248, 3.653, 2.764], [5.41, 4.101, 3.032], [10.531, 5.444, 6.977], [2.504, 6.077, 10.382], [7.974, 4.488, 2.546], [6.528, 1.207, 3.87], [5.627, 9.539, 5.543], [9.708, 9.649, 2.463], [9.889, 6.959, 9.787], [4.089, 1.912, 2.128], [0.436, 4.68, 9.74], [6.043, 6.152, 1.795], [4.044, 0.415, 6.784], [9.382, 2.44, 6.298], [3.906, 8.131, 7.13], [10.255, 9.737, 10.157], [6.733, 2.706, 1.415], [1.752, 6.367, 5.306], [1.902, 8.318, 9.582], [4.019, 10.483, 4.026], [2.87, 6.351, 2.292], [4.967, 4.442, 0.106], [2.715, 5.445, 7.798], [0.645, 7.969, 7.361], [8.382, 0.862, 0.837], [10.066, 4.301, 4.391], [9.765, 2.258, 9.771], [3.327, 9.989, 1.1], [8.526, 10.085, 5.014], [10.374, 7.367, 4.369], [1.638, 9.171, 4.278], [6.318, 9.923, 8.696], [7.88, 4.504, 0.057], [3.582, 2.646, 8.076], [0.323, 0.79, 4.247], [8.483, 7.031, 1.718], [6.006, 10.489, 1.632]], "Ti": [[8.388, 5.831, 9.512], [1.615, 7.37, 3.629], [0.822, 2.873, 9.338]]}}, "structure_relaxed_by_dft": {"cubic_cell_side_angstrom": 10.548, "positions_angstrom": {"Al": [[3.835, 3.254, 3.565], [5.49, 1.541, 1.12], [0.216, 6.871, 6.007], [6.321, 4.473, 1.257], [0.111, 3.849, 6.086], [0.792, 10.112, 2.929], [5.319, 0.8, 5.196], [4.477, 9.929, 2.437]], "Hf": [[7.148, 3.095, 3.75], [6.97, 5.769, 6.377], [1.625, 4.823, 1.192], [6.51, 7.942, 1.133], [9.923, 0.526, 5.947], [0.488, 2.641, 3.358], [2.598, 1.957, 6.499], [8.781, 2.839, 0.915], [3.063, 7.895, 0.694], [5.608, 8.059, 8.324], [9.226, 5.886, 3.263], [1.153, 6.369, 8.76], [0.884, 9.748, 8.554], [5.313, 1.266, 8.273], [9.933, 8.185, 0.951], [7.924, 0.053, 2.657], [8.334, 10.488, 9.547], [4.686, 6.215, 3.307], [2.692, 1.292, 0.632], [7.641, 2.852, 7.404], [3.308, 9.358, 5.55], [7.212, 8.516, 5.093], [4.281, 4.402, 8.88], [3.64, 6.21, 6.116]], "O": [[8.86, 2.042, 3.014], [2.313, 3.22, 10.53], [0.976, 2.959, 7.513], [5.624, 6.651, 5.084], [8.111, 6.543, 4.876], [0.365, 6.262, 2.11], [6.459, 1.447, 6.508], [6.981, 6.937, 9.65], [4.632, 1.355, 10.169], [3.772, 4.863, 4.641], [7.105, 3.903, 5.579], [4.091, 2.247, 5.029], [1.682, 0.921, 9.4], [10.5, 3.627, 1.61], [7.345, 1.624, 8.969], [1.443, 0.14, 6.622], [9.535, 10.369, 7.81], [8.083, 4.889, 7.898], [1.22, 1.059, 1.985], [3.501, 7.613, 4.451], [7.076, 8.737, 3.093], [1.43, 2.967, 5.171], [4.656, 8.166, 2.236], [5.24, 5.88, 7.616], [7.999, 9.017, 0.341], [4.827, 7.991, 10.207], [5.845, 3.379, 8.174], [7.231, 7.704, 7.058], [1.33, 8.56, 1.871], [2.254, 3.637, 2.749], [5.403, 4.088, 3.034], [10.504, 5.423, 6.962], [2.51, 6.062, 10.345], [7.952, 4.469, 2.534], [6.524, 1.187, 3.866], [5.601, 9.507, 5.552], [9.687, 9.616, 2.454], [9.864, 6.941, 9.755], [4.087, 1.893, 2.137], [0.45, 4.675, 9.72], [6.023, 6.134, 1.79], [4.028, 0.415, 6.78], [9.357, 2.431, 6.267], [3.873, 8.111, 7.122], [10.223, 9.715, 10.132], [6.725, 2.688, 1.432], [1.742, 6.373, 5.317], [1.888, 8.298, 9.558], [4.013, 10.455, 4.025], [2.862, 6.327, 2.282], [4.962, 4.412, 0.125], [2.711, 5.415, 7.78], [0.617, 7.958, 7.341], [8.371, 0.865, 0.818], [10.03, 4.291, 4.371], [9.726, 2.286, 9.704], [3.316, 9.964, 1.086], [8.512, 10.046, 5.0], [10.349, 7.348, 4.343], [1.633, 9.154, 4.257], [6.308, 9.901, 8.682], [7.847, 4.493, 0.055], [3.573, 2.644, 8.061], [0.323, 0.784, 4.226], [8.455, 7.006, 1.697], [5.988, 10.453, 1.616]], "Ti": [[8.359, 5.835, 9.501], [1.614, 7.358, 3.614], [0.828, 2.87, 9.3]]}}, "run_times": ["melt and quench on the learned potential PET-MAD-S 1.6 (with VASP's single points, to correct its pressure), 6 runs (101 to 104 atoms): 5,218 to 8,791 s each on 4 vCPUs (AMD EPYC).", "r²SCAN+rVV10 relaxation in VASP, 6 runs (101 to 104 atoms): 332 to 3,915 s each on 16 vCPUs (AMD EPYC).", "r²SCAN response to a field in VASP, 4 runs (101 to 104 atoms): 805 to 1,713 s each on 16 vCPUs (AMD EPYC, Intel Xeon).", "r²SCAN+rVV10 force constants in VASP, 4 runs (101 to 104 atoms): 644 to 1,142 s each on 16 vCPUs (AMD EPYC).", "r²SCAN+rVV10 elastic constants in VASP, 6 runs (101 to 104 atoms): 1,234 to 1,536 s each on 16 vCPUs (AMD EPYC, Intel Xeon).", "HSE06 levels in VASP, 4 runs (101 to 104 atoms): 154 to 357 s each on 16 vCPUs (AMD EPYC, Intel Xeon).", "r²SCAN optical spectrum in VASP, 4 runs (101 to 104 atoms): 533 to 831 s each on 16 vCPUs (AMD EPYC, Intel Xeon)."]}